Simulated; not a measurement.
{"formula": "SmMoO4Br", "space_group": "P-1", "property": "effective masses", "method": {"name": "r²SCAN without spin–orbit coupling or phonons, as the bare bands' conductivity masses, averaged over each edge's carriers at 300 K", "program": "Our DFT code and BoltzTraP2 26.3.1", "known_error": "We have no test with 4f electrons in the core, and in our tests against HSE06 with spin–orbit coupling, r²SCAN's mean masses were 8% off for the electrons of 12 semiconductors and 13% off for the holes of nine, which were mostly too light."}, "notes": ["A carrier's mass is the harmonic mean over directions.", "The distance to the next band is the least at one k-point, among the states within 0.1 eV of the edge.", "Real 4f levels, which are left out, can lie within the gap, and then take the place of a band edge.", "Values are capped at 50 mₑ. A heavier mass is only rough, and the interpolation's noise can make it far too light.", "Coordinates of k are in the reciprocal axes of the conventional cell.", "The remaining notes are on the crystal's structure and ground state.", "Sm is calculated as trivalent, with its 4f electrons held in the core, so their moment and levels are left out. Its PAW file is pslibrary's, regenerated with an added f projector that was set by agreement with VASP.", "Sm's empty 4f level may really lie below the conduction band, and narrow the gap.", "The gap in r²SCAN is usually too narrow, unless a real 4f level lies inside it."], "structure": {"cell": {"a": 6.916, "b": 7.337, "c": 11.203, "alpha": 106.56, "beta": 107.13, "gamma": 92.11}, "sites": [["Sm", "2i", 0.1025, 0.3569, 0.2319], ["Sm", "2i", 0.1409, 0.1241, 0.7312], ["Mo", "2i", 0.2353, 0.8176, 0.1341], ["Mo", "2i", 0.2745, 0.5878, 0.6313], ["O", "2i", 0.1105, 0.0229, 0.1816], ["O", "2i", 0.1246, 0.6598, 0.1999], ["O", "2i", 0.1627, 0.794, 0.6991], ["O", "2i", 0.1751, 0.7312, 0.9634], ["O", "2i", 0.1791, 0.5055, 0.4593], ["O", "2i", 0.1923, 0.4253, 0.7032], ["O", "2i", 0.4605, 0.3691, 0.322], ["O", "2i", 0.4994, 0.8663, 0.2068], ["Br", "2i", 0.2444, 0.0252, 0.4839], ["Br", "2i", 0.3041, 0.2846, 0.0194]], "relaxed_in": "r²SCAN", "starting_structure": "a calculated one from the Materials Project"}, "values": {"electron_mass_mₑ": 1.4, "electron_masses_by_direction_mₑ": {"at 16° from the normal to the ab plane": 1.1, "at 9° from the normal to the ac plane": 1.6, "at 10° from a": 1.8}, "electron_density_of_states_mass_mₑ": 1.4, "effective_density_of_conduction_states_at_300_K_per_cm3": 4.2e+19, "conduction_bottom_at": "zone-boundary point k = (0.5, 0, −0.5)", "distance_to_the_next_conduction_band_eV": 0.3, "hole_mass_mₑ": 1.4, "hole_masses_by_direction_mₑ": {"along a": 0.46, "at 3° from b": "over 50", "normal to the ab plane": "over 50"}, "hole_density_of_states_mass_mₑ": 5.7, "effective_density_of_valence_states_at_300_K_per_cm3": 3.4e+20, "valence_top_at": "zone-boundary point k = (0, 0.5, −0.5)", "distance_to_the_next_valence_band_eV": 0.6}, "ground_state": {"method": "r²SCAN", "program": "our DFT code", "energy_above_hull_meV_per_atom": 0, "magnetic_order_without_4f_moments": "none"}, "notes_on_the_results": {"notes": ["Holes, whose edge lies at the zone-boundary point k = (0, 0.5, −0.5): 0.46 mₑ along a, 410 at 3° from b and 1700 normal to the ab plane, with a harmonic mean of 1.39. Their density-of-states mass, with all bands and valleys, is 5.67 mₑ. At the edge's own wavevector, the next band lies 0.79 eV lower. Among the states within 0.1 eV of the edge, that vertical distance falls to about 0.60 eV."]}, "run_times": {"this_property": ["Our DFT code, r²SCAN single point with band energies, 5 runs (28 atoms, 24 k-points): from 19 s (bands at 61 k-points) to 44 s (bands at 320 k-points) on 16 vCPUs (AMD EPYC), summing to 3.0 min.", "BoltzTraP2, band interpolation and Boltzmann transport (28 atoms, 4 bands, 581 irreducible k-points): 5 s on 4 vCPUs (Intel Xeon).", "Together these used 48 vCPU-minutes."]}}